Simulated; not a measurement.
{"formula": "Ba3Sr3As2P4", "space_group": "P-62m", "property": "surface energy and band edges", "of": {"face": "(1 1 -2 0)", "terminations": ["half a plane of Sr, with 2 Ba at 1.06 Å beneath it as cut", "half a plane of Sr, with 2 Sr at 0.26 Å beneath it as cut"]}, "method": {"name": "r²SCAN+rVV10 on a slab, with HSE06 for the band edges that are marked so", "program": "dft", "known_error": "In our tests on ten faces, ionisation energies were on average 0.4 eV off in HSE06 and 0.8 in r²SCAN, and up to 1.1 and 1.7 too low (MgO), and seven faces' affinities 0.3 and 0.4 eV off on average, and up to 0.9 and 1.2; the surface energy is untested."}, "notes": ["The band edges given are the crystal's own.", "The surface stress is rough: in our test on one face of a metal, it went from 0.8 to 1.9 N/m with the mesh and the thickness.", "The cut leaves half of one plane on each side, and a face that ends in a whole plane can have very different values.", "The cut breaks 6.6 Sr–P (3.07 Å), 4.4 Ba–P (3.32 Å), 2.2 Ba–As (3.30 Å) and 1.1 Sr–As (3.22 Å) bonds per nm², for the two new faces together.", "The slab's two sides differ, so its energy and stress are their means, and any pair of numbers is in the order of the terminations.", "The slab is bare and stoichiometric. A learned potential (PET-OMat) chose its cut and starting positions, from which r²SCAN+rVV10 relaxed it, with its middle held. A reconstruction may have been missed."], "caution": "Some of these results are doubtful; see the notes after them.", "values": {"mean_surface_energy_J_per_m2": 0.87, "ionisation_energy_eV": [2.72, 2.38], "electron_affinity_eV": [1.98, 1.65], "ionisation_energy_hse06_eV": [2.84, 2.55], "electron_affinity_hse06_eV": [1.7, 1.41], "work_function_eV": [2.4, 2.06], "mean_tensile_surface_stress_averaged_over_directions_N_per_m": 0.5, "outer_atoms_move_out_from_slab_middle_A": [{"Sr": -0.1}, {"Sr": -0.28}]}, "structure": {"cell": {"a": 8.29, "c": 6.335}, "sites": [["Ba", "3f", 0.368, 0, 0], ["Sr", "3g", 0.6878, 0, 0.5], ["As", "2e", 0, 0, 0.1983], ["P", "4h", "1/3", "2/3", 0.3199]], "relaxed_in": "r²SCAN+rVV10", "starting_structure": "a calculated one from the Open Quantum Materials Database", "slab": {"atoms": 120, "thickness_A": 20.7, "surface_cell": {"a": 12.67, "b": 14.36, "gamma": 90.0}}}, "ground_state": {"method": "r²SCAN+rVV10", "program": "dft", "energy_above_hull_meV_per_atom": 11, "magnetic_order": "none"}, "notes_on_the_results": {"notes": ["The slab has no gap, because its faces have states of their own or charge passes between them. Moments or a larger reconstruction could open a gap and lower the energy.", "HSE06 was run on a mesh that is coarse for a slab with no gap, so its band edges are less sure.", "Another cut of this face gives 0.76 J/m², as the mean of its two sides.", "The remaining notes are on the crystal's structure and ground state.", "At its size, the gap in r²SCAN+rVV10 is typically 20 to 40% too narrow, by our tests, and can be under half the real one."]}, "run_times": {"this_property": ["The learned potential PET-OMat, first guess at the structure, which DFT may not use (12 atoms): 7 s on 4 vCPUs (Intel Xeon).", "The learned potential PET-OMat, screening and relaxations of candidate slabs, 3 runs (at most 128 atoms): from 59 s (1 face) to 4.5 min (12 faces) on 16 vCPUs (AMD EPYC), summing to 7.0 min.", "r²SCAN+rVV10 single point, 26 runs: from 15 s (24 atoms, 54 k-points) to 14 min (120 atoms, 24 k-points, cell with vacuum) on 16 vCPUs, summing to 75 min.", "r²SCAN+rVV10 single point, 4 runs: from 29 s (24 atoms, 6 k-points, cell with vacuum) to 45 s (12 atoms, 96 k-points) on 4 vCPUs (Intel Xeon), summing to 2.3 min.", "r²SCAN+rVV10 relaxation in a fixed cell, 12 runs (cell with vacuum): from 29 s (24 atoms, 12 k-points, 5 steps) to 7.9 min (72 atoms, 6 k-points, 14 steps) on 16 vCPUs (Intel Xeon), summing to 33 min.", "r²SCAN+rVV10 single point with band energies, 3 runs (cell with vacuum): from 52 s (36 atoms, 20 k-points, bands at 16 k-points) to 12 min (120 atoms, 6 k-points, bands at 14 k-points) on 16 vCPUs (Intel Xeon), summing to 14 min.", "r²SCAN+rVV10 single point with band energies (12 atoms, 80 k-points, bands at 1 k-point): 15 s on 4 vCPUs (Intel Xeon).", "HSE06 single point with band energies (12 atoms, 80 k-points, bands at 1 k-point): 51 s on 16 vCPUs (Intel Xeon).", "HSE06 single point, 5 runs (cell with vacuum): from 57 s (24 atoms, 6 k-points) to 12 min (72 atoms, 4 k-points) on 16 vCPUs (Intel Xeon), summing to 24 min.", "Together these used 41 vCPU-hours.", "These runs were for 5 cuts of its faces together."]}}